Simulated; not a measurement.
{"formula": "Sr2CuO2Br2", "space_group": "I4/mmm", "property": "an insulator's onset of absorption, refractive index and limiting solar efficiency", "method": {"name": "an absorption spectrum, starting from the crystal as relaxed in r²SCAN+U+rVV10 (U = 3 eV on Cu)", "program": "Our DFT code; VASP 6.6.1", "settings": {"gap": "G0W0", "wavelength": 589, "thickness": 500}, "run_in": "r²SCAN+U+rVV10", "by_quantity": ["optical gap: r²SCAN+U+rVV10 with independent particles and G₀W₀'s gap, where absorption reaches 1 per μm; by direct transitions alone, 0.57 eV above the indirect gap", "band gap: G₀W₀ from r²SCAN; by VASP", "birefringence: r²SCAN+U+rVV10 with independent particles and G₀W₀'s gap, at 589 nm; in size", "birefringence: r²SCAN+U+rVV10 with independent particles and G₀W₀'s gap, at long wavelengths; in size", "electronic permittivity: r²SCAN+U+rVV10 with independent particles and G₀W₀'s gap; a mean over directions", "refractive index: r²SCAN+U+rVV10 with independent particles and G₀W₀'s gap, at 589 nm; a mean over directions", "refractive index: r²SCAN+U+rVV10 with independent particles and G₀W₀'s gap, at long wavelengths; a mean over directions"], "in_general": "Direct transitions are summed as independent particles, usually on r²SCAN's bands, and all are moved by one shift, to the chosen method's least direct gap. Excitons, local fields, phonons and spin–orbit coupling are left out. Abbe numbers are typically a quarter too high, and absorption near the edge is often only half the measured. Our DFT code gives the shifted dielectric function and the gap's transitions, from few k-points, since it interpolates by k·p theory. Our own scripts work out the absorption, indices, Kane energy and a film's limiting efficiency under NREL's ASTM G173 spectrum.", "caveats": ["A shift to G₀W₀'s gap, with no excitons to draw the absorption back down, tends to make the index and its dispersion too low, most where the gap is wide."]}, "notes": ["In a magnet one shift for all transitions is crude, and those within an ion's own shell, which colour many such crystals, are missing. Local fields would lower the index and the absorption most for light polarised perpendicular to its layers.", "A shift to G₀W₀'s gap, with no excitons to draw the absorption back down, tends to make the index and its dispersion too low, most where the gap is wide. Our tests of the index and the Abbe number were with HSE06's gap."], "structure": {"cell": {"a": 3.983, "c": 17.116}, "sites": [["Sr", "4e", 0, 0, 0.403], ["Cu", "2a", 0, 0, 0], ["O", "4c", 0, 0.5, 0], ["Br", "4e", 0, 0, 0.1778]], "relaxed_in": "r²SCAN+U+rVV10 (U = 3 eV on Cu)", "starting_structure": "a calculated one from the Materials Project"}, "values": {"photon_energy_at_which_absorption_reaches_1_per_μm_in_eV": "2.64 (by direct transitions alone, 0.57 eV above the indirect gap)", "height_of_the_onset_of_absorption_above_the_band_gap_in_eV": 0.57, "Kane_energy_of_the_transition_across_the_least_direct_gap_in_eV": null, "spread_of_the_onset_of_absorption_between_polarisations_in_eV": 0.73, "absorption_coefficient_at_589_nm_in_per_μm": 0, "limiting_solar_efficiency_of_a_film_500_nm_thick_in_%": 7.5, "refractive_index_at_589_nm": 2.21, "refractive_index_at_589_nm_if_that_lies_below_the_direct_gap": 2.21, "long-wave_refractive_index_by_independent_particles": 2.05, "electronic_permittivity_by_independent_particles": 4.21, "birefringence_at_589_nm": 0.338, "birefringence_at_589_nm_if_that_lies_below_the_direct_gap": 0.338, "long-wave_birefringence_by_independent_particles": 0.167, "Abbe_number": null, "band_gap_by_G₀W₀_to_which_the_spectrum_is_moved_in_eV": "2.07 (by VASP)"}, "notes_on_the_results": {"notes": ["Optical spectrum by independent particles, in our DFT code with r²SCAN+U+rVV10, without excitons, local fields, phonons or spin–orbit coupling. Every transition is moved up by 0.77 eV, which makes the least direct gap the same as in VASP's G₀W₀ from r²SCAN, 2.60 eV. The band gap in VASP's G₀W₀ from r²SCAN is 2.07 eV, and without phonons nothing is absorbed between the two.", "The transition across r²SCAN+U+rVV10's least direct gap is forbidden or nearly so: its Kane energy 2|p|²/m is under 0.01 eV. The first one at that point whose mean Kane energy is 1 eV or more lies 2.42 eV higher. But absorption is strong just above that gap, from transitions at other k-points, so this one doesn't describe the edge, which is given no Kane energy.", "Averaged over polarisations, absorption reaches 1 per μm (10⁴ cm⁻¹) at 2.64 eV, which is 0.57 eV above the band gap of 2.07 eV, and 10 per μm at 2.67 eV. At 589 nm (2.10 eV) there is none.", "Some polarisation reaches 1 per μm at 2.63 eV, and at 3.36 eV all of them do, a spread of 0.73 eV. By axis, it is first reached at 2.63 eV across c and 3.36 eV along c.", "Up to 10 eV, the mean ε₂ has 5 peaks, of which the lowest in energy and the most prominent are 3.8 at 2.8 eV, 1.4 at 3.8 eV, 6.4 at 8.7 eV and 6.4 at 9.3 eV.", "With the ions held, the mean permittivity is 4.21 in the static limit, for a long-wave index of 2.05 and a birefringence of 0.167. At 589 nm the mean refractive index is 2.21 (2.32 across c and 1.98 along c), with a birefringence of 0.338. The mean index rises by 0.3724 from 656 to 486 nm, for an Abbe number of 3.3, which doesn't count, since the crystal absorbs at or near those wavelengths.", "Sunlight (AM1.5G) offers 13.1 mA/cm² above the band gap of 2.07 eV, of which a film 500 nm thick on a mirror, with no reflection at its front, absorbs 4.7 by direct transitions. With only the radiative loss of a perfect absorber with that gap, the film's efficiency would be 7.5%."]}, "run_times": {"this_calculation": ["Our DFT code, r²SCAN+U+rVV10 single point with independent-particle optics, 2 runs (14 atoms, 160 k-points, spin-polarised): 14 s (1 k-point for the optics, 43 empty bands) and 3.1 min (73 empty bands) on 16 vCPUs (AMD EPYC)."]}}